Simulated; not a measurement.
{"formula": "NaGeTaO5", "space_group": "C2/c", "property": "orbital make-up of the electronic states", "method": {"name": "r²SCAN, with Löwdin's projections of the states", "program": "our DFT code", "known_error": "In our tests on 61 crystals, our DFT code and VASP agreed within 0.05 eV on a centre and 1 point on a share nine times in ten, but another choice of orbitals often changes a share by 10 to 60% of itself, and typically moves a centre by 0.1 eV, or by 0.3 for an early metal's d and 0.7 for a metal's p."}, "notes": ["Our DFT code projects the states on free atoms' orbitals, made orthogonal by Löwdin's method, and our own script averages over energy, so counts and shares are approximate.", "A shell's centre is the mean energy of the middle 80% of its filled states, over all its element's atoms, and its marks are the means around their 10% and 90% points. Its count includes its share of the bonds, so a formally empty shell has one too.", "What a shell has below the lowest energy that is counted, as in the 2s bands of N, O and F, is left out, so its count can be short.", "Energies are from the valence-band top, and states are counted down to −12 eV, or −17 for Ge 4s. A shell may have gaps between its marks, so its centre is a mean and needn't be a level. Weight in a distant band can pull a mark far out, and the centre too.", "The shares of the highest filled and the lowest empty state are means over any states that are degenerate with them. Those within 0.3 eV can differ, since a flatter band nearby can outweigh that state.", "The rest of the states lies in shells that aren't named, such as most elements' outer s, or in no orbital, as between the atoms. Most metals' empty p shells aren't projected on, so their neighbours' counts and shares take in part of that weight.", "These states are calculated without spin–orbit coupling, which would split Ta 5d.", "The remaining notes are on the crystal's structure and ground state.", "In a wide-gap oxide of Ti, V, Nb, Ta, Mo or W, the gap in r²SCAN is typically 0 to 15% below the measured edge of absorption, by our tests."], "values": {"filled_shells": {"Ge 4s": {"electrons_per_atom": 0.5, "centre_eV": -6.96, "lower_mark_eV": -7.3, "upper_mark_eV": -5.4}, "Ge 4p": {"electrons_per_atom": 0.9, "centre_eV": -3.89, "lower_mark_eV": -4.9, "upper_mark_eV": -1.6}, "Ta 5d": {"electrons_per_atom": 2.3, "centre_eV": -3.43, "lower_mark_eV": -5.4, "upper_mark_eV": -1.6}, "O 2p": {"electrons_per_atom": 5.0, "centre_eV": -2.03, "lower_mark_eV": -4.9, "upper_mark_eV": -0.4}}, "shares_within_0.3_eV_of_the_valence_band_top_percent": {"O 2p": 97, "Ta 5d": 1, "the rest": 2}, "shares_within_0.3_eV_of_the_conduction_band_bottom_percent": {"Ta 5d": 71, "O 2p": 11, "Ge 4s": 11, "Ge 4p": 2, "the rest": 6}, "shares_of_the_highest_filled_state_percent": {"O 2p": 97, "Ta 5d": 1, "the rest": 1}, "shares_of_the_lowest_empty_state_percent": {"Ta 5d": 68, "Ge 4s": 14, "O 2p": 9, "Ge 4p": 1, "the rest": 8}}, "structure": {"cell": {"a": 6.855, "b": 8.912, "c": 7.413, "beta": 114.88}, "sites": [["Na", "4e", 0, 0.3263, 0.25], ["Ge", "4e", 0, 0.6821, 0.25], ["Ta", "4a", 0, 0, 0], ["O", "4e", 0, 0.0665, 0.25], ["O", "8f", 0.0972, 0.206, 0.6116], ["O", "8f", 0.1957, 0.4393, 0.9108]], "relaxed_in": "r²SCAN", "starting_structure": "a measured one from the Crystallography Open Database"}, "ground_state": {"method": "r²SCAN", "program": "our DFT code", "energy_above_hull_meV_per_atom": 0, "magnetic_order": "none"}, "notes_on_the_results": {"notes": ["The remaining notes are on the crystal's structure and ground state.", "The crystal's relaxation began in space group P2_1/c with 32 atoms in the primitive cell, and ended within 0.03 Å of the higher symmetry of space group C2/c."]}, "run_times": {"this_property": ["Our DFT code, r²SCAN single point with density of states (16 atoms, 100 k-points, 1,089-point k-mesh for the density of states): 27 s on 16 vCPUs (AMD EPYC)."]}}